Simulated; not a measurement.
{"subject": "Diffusion of one Mo adatom on Al(111) under 3% of biaxial compression", "series": ["Adatoms on Al(111) under 3% of biaxial compression, in which the adatom changes", "Mo adatoms on Al(111), under strain, in which the biaxial strain changes"], "substrate": "The cell has Al₆₄ and one adatom, in 10.95 × 10.95 Å at 60°, and is 22.4 Å high. It was cut from the fcc crystal (a = 3.990 Å in r²SCAN+rVV10), with close-packed rows along x, and its lowest 32 atoms are held. The clean slab was relaxed in each semilocal method, also from one random shake, which found nothing lower by over 0.02 eV. No other reconstruction was tried, whatever the real face does.", "method": {"r²SCAN+rVV10": "Plane-wave PAW in the DFT code, with a cutoff of 450 eV (the middle of a smooth one), 3 × 3 k-points centred on Γ, Gaussian smearing of 0.15 eV extrapolated to zero, and a dipole correction. Spin is collinear, with a free moment. Each site and saddle is converged to 0.03 eV/Å on DFT's own forces, and each saddle's DFT curvature along its path is negative or nearly zero, unless a doubt says otherwise. Forces had an SCF tolerance of 1e-6 eV an atom, which is looser than the default. Each energy had the default, and the program's search for lower electronic states.", "PBEsol": "Converged in the same way at its own lattice constant (+0.6%), with a cutoff of 420 eV. Its points began at r²SCAN+rVV10's, and it had no search of its own for other sites or paths.", "RPBE": "Converged in the same way at its own lattice constant (+1.9%), with a cutoff of 420 eV. Its points began at r²SCAN+rVV10's, and it had no search of its own for other sites or paths.", "search": "The learned potential PET-MAD-S v1.6.0, corrected to this case's 48 r²SCAN+rVV10 points, proposed the structures. From 6 unlike places it found 3 sites and traced 2 paths between sites, and 1 exchange with one surface atom, of which DFT followed the lowest if it came within about 0.6 eV of the hops. Every energy here is DFT's, but which sites a saddle joins, and the stability of each point in other directions, rest on that corrected potential.", "left_out": "The energies have no zero-point or thermal part, and no spin–orbit coupling. The cell is neutral, and the surface has no defects but those named."}, "known_errors": ["No measurement on a strained, capped, alloyed or partly covered metal was compared. Against 87 measured barriers on flat faces, mostly of metals, r²SCAN+rVV10's median error is 26% (0.08 eV), more often too high than too low, which misses our mark of 20%. Between cases that share an adatom or a substrate and differ by over 0.1 eV, it has the right order in 169 of 186 pairs, with a mean error of 47% of the mean difference. The measurements have errors too, and those of different laboratories sometimes differ severalfold. On the 67 that all three have, the median errors are 25% in r²SCAN+rVV10, 26% in PBEsol and 19% in RPBE.", "Against 26 measured adsorption energies of metal atoms, nearly all on metals, r²SCAN+rVV10's median error is 26% (0.53 eV; always guessing the measured median gives 15%), and it binds too strongly in 21. That misses our mark of 10%.", "A harder search from other starts, begun on another potential, was made for 24 random cases of this sort. It changed none of 31 barriers by over 0.03 eV, and 2 more had a value in only one of the searches. Rearranged structures are only met by chance, and it met one over 0.1 eV below the usual search's lowest in 1 of those cases. In one its lowest site was 1.6 eV (20%) higher.", "In 15 random cases on flat metals, two more layers with a finer k-mesh and more vacuum changed barriers by a mean of 0.01 eV (2% of their mean size) and at most 0.03 eV, and adsorption energies by a mean of 0.04 eV (1% or less of their mean size) and at most 0.14 eV. In 1 case the larger cell gave no barrier. In one more the two cells' lowest sites were unlike structures, 2.8 eV apart.", "In 11 random cases on flat metals, a wider cell changed barriers by a mean of 0.01 eV (3% of their mean size) and at most 0.07 eV, and adsorption energies by a mean of 0.04 eV (1% of their mean size) and at most 0.11 eV. In one more the two cells' lowest sites were unlike structures, 1.1 eV apart."], "meanings": "An adsorption energy is from the clean slab and the free atom, and is negative where the atom binds. A barrier for hopping is the highest saddle on the lowest route that was found from the adatom's lowest site to a copy of it, less that site's energy. A structure counts as rearranged, and not as a site, if an atom of the slab has left its place, or if the adatom lies over 2 Å below where it would touch the slab from above (by covalent radii). In an exchange the adatom takes a surface atom's place, and that atom becomes the adatom. Its barrier also counts from the lowest site.", "doubts": ["Some of these results are doubtful; see the notes after them."], "energies_eV": {"barrier for hopping, in the easiest direction": {"r²SCAN+rVV10": 0.259, "PBEsol": 0.441, "RPBE": 0.315}, "barrier for exchange with a surface atom": {"r²SCAN+rVV10": 0.793, "PBEsol": 0.909, "RPBE": 0.748}, "adsorption energy": {"r²SCAN+rVV10": -2.652, "PBEsol": -3.954, "RPBE": -2.84}, "energy after an exchange, from the adatom's lowest site": {"r²SCAN+rVV10": -2.941}, "adsorption energy in the rearranged structure": {"r²SCAN+rVV10": -5.591}}, "agreement_between_methods": ["The barrier for hopping spans 0.182 eV among these 3 methods, or 54% of their mean size.", "The adsorption energy spans 1.302 eV among these 3 methods, or 41% of their mean size.", "Of the easiest hop and exchange, the easiest hop is lower in r²SCAN+rVV10, PBEsol and RPBE.", "They agree on the sign of each energy that more than one of them gives."], "rates_per_second": {"about": "At 25, 100, 250 and 400 °C, for crossing one copy of that saddle from the site that its barrier counts from, by transition-state theory with no tunnelling or recrossing. The prefactors haven't been checked against measurements, and an error of 0.1 eV in a barrier changes a rate 49-fold at 25 °C and 5.6-fold at 400 °C.", "hopping, in the easiest direction": {"prefactor": "6.2e12, 7.8e12, 1.1e13, 1.4e13 (assumed to be kT/h, so these rates may be tenfold off or more)", "r²SCAN+rVV10": "2.6e8, 2.5e9, 3.5e10, 1.6e11", "PBEsol": "2.2e5, 8.6e6, 6.2e8, 7.0e9", "RPBE": "2.9e7, 4.3e8, 1.0e10, 6.1e10", "fastest_over_slowest": "1.2e3, 2.9e2, 57, 23"}, "exchange with a surface atom": {"prefactor": "6.2e12, 7.8e12, 1.1e13, 1.4e13 (assumed to be kT/h, so these rates may be tenfold off or more)", "r²SCAN+rVV10": "2.4e-1, 1.5e2, 2.5e5, 1.6e7", "PBEsol": "2.7e-3, 4.1e0, 1.9e4, 2.2e6", "RPBE": "1.4e0, 6.1e2, 6.8e5, 3.5e7", "fastest_over_slowest": "5.3e2, 1.5e2, 36, 16"}}, "routes_in_r²SCAN+rVV10": {"barrier for hopping, in the easiest direction": "Routes of this height span the whole plane. On the corrected potential one of them has 2 moves, of 1.4 and 1.4 Å, and advances by (1.4, -2.4) Å.", "barrier for exchange with a surface atom": "On the corrected potential the Al atom that is pushed out ends 1.0 Å from where the adatom was."}, "sites_and_saddles_in_r²SCAN+rVV10": {"lowest site": {"nearest_neighbours_A": "1 Al at 2.30", "height_over_the_clean_slab's_outermost_atom_A": 1.59, "most_displaced_atom_of_the_slab": "Al, by 0.71 Å", "adatom's_Hirshfeld_moment_muB": 1.32, "cell's_moment_muB": 1.0, "change_in_the_work_function_eV": -0.02, "atoms_around_the_adatom_A": "Mo 0.00 0.00 0.00; Al -0.02 -0.01 -2.30; Al 2.63 0.00 -1.05; Al 1.32 2.28 -1.05; Al -1.33 2.28 -1.04; Al -1.32 -2.29 -1.02; Al -2.65 0.00 -1.02; Al 1.31 -2.29 -1.04"}, "saddle of the hop": {"energy_over_the_lowest_site_eV": 0.259, "place": "0.5 Å from a bridge", "nearest_neighbours_A": "1 Al at 2.41, 1 Al at 2.55, 1 Al at 2.62, 1 Al at 2.78", "height_over_the_clean_slab's_outermost_atom_A": 1.75, "most_displaced_atom_of_the_slab": "Al, by 0.62 Å", "adatom's_Hirshfeld_moment_muB": 2.44, "cell's_moment_muB": 2.38, "change_in_the_work_function_eV": -0.25, "adatom's_rough_share_of_the_motion_along_the_path": 0.38, "atoms_around_the_adatom_A": "Mo 0.00 0.00 0.00; Al -0.22 -1.07 -2.15; Al 1.18 1.51 -1.68; Al -1.55 1.46 -1.53; Al 2.38 -0.87 -1.15; Al -2.87 -0.92 -1.44; Al 1.16 -3.32 -1.69; Al -1.59 -3.33 -1.70"}, "saddle of the exchange": {"energy_over_the_lowest_site_eV": 0.793, "nearest_neighbours_A": "1 Al at 2.46, 1 Al at 2.47, 1 Al at 2.54, 1 Al at 2.77", "height_over_the_clean_slab's_outermost_atom_A": 1.73, "most_displaced_atom_of_the_slab": "Al, by 1.82 Å, with its neighbours 1 Mo at 2.47, 1 Al at 2.58 Å", "adatom's_Hirshfeld_moment_muB": 2.16, "cell's_moment_muB": 2.18, "change_in_the_work_function_eV": -0.13, "adatom's_rough_share_of_the_motion_along_the_path": 0.31, "atoms_around_the_adatom_A": "Mo 0.00 0.00 0.00; Al 0.25 -1.47 -1.96; Al -1.90 1.57 -0.15; Al 1.57 0.98 -1.73; Al -2.28 -1.00 -1.22; Al 0.05 3.20 -1.48; Al 2.95 -1.38 -1.52; Al 0.16 0.22 -4.13"}, "end of the exchange": {"energy_over_the_lowest_site_eV": -2.941, "nearest_neighbours_A": "1 Al at 2.46, 1 Al at 2.70, 4 Al at 2.71, 4 Al at 2.72", "height_over_the_clean_slab's_outermost_atom_A": -0.12, "most_displaced_atom_of_the_slab": "Al, by 2.34 Å, with its neighbours 1 Mo at 2.46 Å", "place": "in the place of the atom that it pushed out", "adatom's_Hirshfeld_moment_muB": 0.24, "cell's_moment_muB": 0.69, "change_in_the_work_function_eV": -0.07, "atoms_around_the_adatom_A": "Mo 0.00 0.00 0.00; Al -0.59 0.31 2.37; Al -1.34 -2.34 0.16; Al 1.36 2.33 0.16; Al 1.35 -2.34 0.17; Al 2.70 0.00 0.17; Al 1.37 -0.79 -2.21; Al -1.37 -0.79 -2.21; Al -0.01 1.58 -2.21; Al -1.36 2.35 0.14; Al -2.71 0.00 0.14; Al 0.00 -3.18 -2.24; Al 2.75 1.59 -2.24; Al -2.76 1.59 -2.25"}, "other site 1": {"energy_over_the_lowest_site_eV": 0.213, "place": "a bridge", "nearest_neighbours_A": "2 Al at 2.50, 1 Al at 2.69, 1 Al at 2.74", "height_over_the_clean_slab's_outermost_atom_A": 1.83, "most_displaced_atom_of_the_slab": "Al, by 0.43 Å", "adatom's_Hirshfeld_moment_muB": 2.75, "cell's_moment_muB": 2.76, "change_in_the_work_function_eV": -0.35, "atoms_around_the_adatom_A": "Mo 0.00 0.00 0.00; Al 0.82 1.25 -2.00; Al -0.67 -1.34 -2.00; Al -1.92 1.11 -1.53; Al 2.03 -1.17 -1.42; Al -0.61 3.56 -1.78; Al -3.39 -1.26 -1.78; Al 3.52 1.15 -1.80; Al 0.76 -3.63 -1.80"}, "rearranged structure": {"energy_over_the_lowest_site_eV": -2.94, "nearest_neighbours_A": "1 Al at 2.47, 2 Al at 2.70, 5 Al at 2.71, 1 Al at 2.72, 1 Al at 2.73", "height_over_the_clean_slab's_outermost_atom_A": -0.13, "most_displaced_atom_of_the_slab": "Al, by 3.72 Å, with its neighbours 1 Mo at 2.47 Å", "adatom's_Hirshfeld_moment_muB": 0.23, "cell's_moment_muB": 0.67, "change_in_the_work_function_eV": -0.06, "atoms_around_the_adatom_A": "Mo 0.00 0.00 0.00; Al -0.70 0.22 2.35; Al -1.35 -2.34 0.16; Al 1.35 -2.34 0.17; Al 2.70 0.00 0.17; Al 1.36 2.34 0.17; Al 1.37 -0.79 -2.20; Al -1.37 -0.79 -2.20; Al -0.01 1.58 -2.20; Al -1.36 2.35 0.15; Al -2.72 0.00 0.13; Al 2.75 1.59 -2.24; Al 0.00 -3.18 -2.24; Al -2.76 1.60 -2.24"}}, "clean_surface": {"work_function_eV": {"r²SCAN+rVV10": 4.14, "PBEsol": 4.13, "RPBE": 4.01}}, "free_atom": {"moment_muB": {"r²SCAN+rVV10": 6.0, "PBEsol": 6.0, "RPBE": 6.0}}, "notes_on_the_results": {"doubts": ["The search met a structure in which the atom has gone beneath the surface, or displaced or reacted with its atoms, and which is 2.94 eV lower in r²SCAN+rVV10. So any barriers are those of a metastable adatom, and the barrier to that structure, which wasn't calculated, may be lower.", "The methods give the adatom unlike spins at its lowest site, with 1.3 μB in r²SCAN+rVV10, 0.0 μB in PBEsol and 0.0 μB in RPBE."]}, "run_times": ["r²SCAN+rVV10 relaxation of a bulk metal in the DFT code (1 atoms): 7 s on 8 vCPUs (AMD EPYC).", "r²SCAN+rVV10 relaxation of a clean slab (64 atoms): 68 s on 16 vCPUs (AMD EPYC).", "search for sites and paths on the learned potential PET-MAD-S v1.6.0 (65 atoms): 1,493 s on 8 vCPUs (Intel Xeon).", "r²SCAN+rVV10 single points that steer the search in the DFT code, 15 runs (65 atoms): 38 to 147 s each on 16 vCPUs (AMD EPYC, AMD EPYC 9755, Intel Xeon).", "search for sites and paths on the learned potential PET-MAD-S v1.6.0, corrected to the DFT points so far, 2 runs (65 atoms): 248 to 1,070 s each on 16 vCPUs (AMD EPYC, Intel Xeon).", "r²SCAN+rVV10 points that settle a minimum, and its search for lower states, in the DFT code, 4 runs (65 atoms): 155 to 319 s each on 16 vCPUs (AMD EPYC, Intel Xeon).", "r²SCAN+rVV10 points that settle a saddle, and its search for lower states, in the DFT code, 3 runs (65 atoms): 269 to 705 s each on 16 vCPUs (Intel Xeon).", "search for sites and paths on the learned potential PET-MAD-S v1.6.0, corrected to the DFT points so far, 3 runs (65 atoms): 245 to 344 s each on 8 vCPUs (AMD EPYC).", "r²SCAN+rVV10 single point of a clean slab, with the search for lower states, in the DFT code (64 atoms): 329 s on 16 vCPUs (Intel Xeon).", "r²SCAN+rVV10 states of a free atom in the DFT code (1 atoms): 25 s on 8 vCPUs (AMD EPYC).", "PBEsol relaxation of a bulk metal in the DFT code (1 atoms): 5 s on 8 vCPUs (AMD EPYC).", "PBEsol relaxation of a clean slab, 2 runs (64 atoms): 31 to 43 s each on 16 vCPUs (AMD EPYC, Intel Xeon).", "PBEsol single point of a clean slab, with the search for lower states, in the DFT code (64 atoms): 60 s on 16 vCPUs (AMD EPYC).", "PBEsol states of a free atom in the DFT code (1 atoms): 10 s on 8 vCPUs (AMD EPYC).", "PBEsol points that settle a minimum, and its search for lower states, in the DFT code, 2 runs (65 atoms): 327 to 382 s each on 16 vCPUs (Intel Xeon).", "PBEsol points that settle a saddle, and its search for lower states, in the DFT code, 2 runs (65 atoms): 240 to 324 s each on 16 vCPUs (AMD EPYC, Intel Xeon).", "RPBE relaxation of a bulk metal in the DFT code (1 atoms): 6 s on 8 vCPUs (AMD EPYC).", "RPBE relaxation of a clean slab, 2 runs (64 atoms): 24 to 107 s each on 16 vCPUs (Intel Xeon).", "RPBE single point of a clean slab, with the search for lower states, in the DFT code (64 atoms): 262 s on 16 vCPUs (Intel Xeon).", "RPBE states of a free atom in the DFT code (1 atoms): 9 s on 8 vCPUs (AMD EPYC).", "RPBE points that settle a minimum, and its search for lower states, in the DFT code, 2 runs (65 atoms): 211 to 218 s each on 16 vCPUs (Intel Xeon).", "RPBE points that settle a saddle, and its search for lower states, in the DFT code, 2 runs (65 atoms): 244 to 837 s each on 16 vCPUs (Intel Xeon)."]}